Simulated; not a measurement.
{"formula": "V2MoCr3", "space_group": "Cmmm", "property": "magnetic ground state among collinear orders", "method": {"name": "r²SCAN", "program": "dft", "known_error": "On metals of V to Ni other than oxides and halides in our tests, it told rightly whether a magnet has a net moment or is an antiferromagnet in 82 of 96, made strong magnets' net moments 14% too large on average, and gave moments to 13 of 22 that have no magnetic order. Its competing phases and elements may have used any of our builds. Put on one zero, their energies agreed within 0.13 meV per atom in nine of ten, but about one magnetic run in fifty ended in another state."}, "notes": ["The moments are spins alone, and a site's is that within a sphere whose radius is about 0.4 of its atom's shortest bond.", "A label such as Cr1 counts that element's sites, in the structure's order.", "Moments that are too large can reverse the polarisation's sign, as they do in iron.", "r²SCAN puts the magnetic metals Cr, Fe and Co too low in energy beside many of their compounds, so one that has been made can seem unstable, most of all where that element is among its competing phases.", "In our tests r²SCAN made most magnetic metals' net moments too large, a few by over half. A weak moment can be several times too large, and even a large one may not be real."], "caution": "Some of these results are doubtful; see the notes after them.", "structure": {"cell": {"a": 4.205, "b": 12.537, "c": 2.974}, "sites": [["V", "4i", 0, 0.3308, 0], ["Mo", "2a", 0, 0, 0], ["Cr", "2c", 0.5, 0, 0.5], ["Cr", "4j", 0, 0.1675, 0.5]], "relaxed_in": "r²SCAN", "starting_structure": "a calculated one from the Alexandria database"}, "values": {"magnetic_order": "ferrimagnetic", "kind_of_order_is_decided_in_this_method": true, "net_moment_μB_per_formula_unit": 1.29, "magnetisation_T": 0.19, "site_moments_μB": {"V": -1.09, "Mo": -0.65, "Cr1": 1.38, "Cr2": 1.49}, "spin_polarisation_at_fermi_level_percent": -57, "list_of_orders": [{"order": "the ground state's order (spins opposed in all of the Cr2–V pairs at 2.53 Å and all of the Cr2–Mo pairs at 2.57 Å)", "energy_meV_per_magnetic_atom": 0}, {"order": "spins opposed in none of the Cr2–V pairs at 2.53 Å and all of the Cr2–Mo pairs at 2.57 Å (0.5 μB on V, 0.5 μB on Mo and 0.7 to 1.1 μB on Cr)", "energy_meV_per_magnetic_atom": 26}, {"order": "spins opposed in none of the Cr2–V pairs at 2.53 Å and all of the Cr2–Mo pairs at 2.57 Å (0.5 μB on V, 0.4 μB on Mo and 0.7 to 1.1 μB on Cr)", "energy_meV_per_magnetic_atom": 26}]}, "ground_state": {"method": "r²SCAN", "program": "dft", "energy_above_hull_meV_per_atom": 99}, "notes_on_the_results": {"notes": ["By their coarse meshes of k-points, the list's energies can be several meV off.", "The polarisation is averaged over about 0.1 eV, and is negative since it favours the minority spin.", "Spins are opposed in all of the Cr2–V pairs at 2.53 Å and in all at 2.58 Å.", "This is the lowest state found from 47 collinear starts. The list's distances and energies, per V or Cr atom, are from rougher runs with fewer k-points, on the structure relaxed from parallel spins. Some spins of a parallel start turned over by themselves, so there is no relaxed parallel state to compare with. The list leaves out the state without moments, which lies at +33."]}}